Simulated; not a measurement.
{"formula": "VSi2", "space_group": "P6_222", "property": "surface energy and work function", "of": {"face": "(0 0 0 1)", "termination": "VSi2, with VSi2 at 2.11 Å beneath it as cut"}, "method": {"name": "r²SCAN on a slab", "program": "dft", "known_error": "In our r²SCAN tests on four faces of Fe and Ni, work functions were 0.25 to 1.0 eV too low, and Fe's mean surface energy matched measurement; other magnets' are untested."}, "notes": ["The slab was started in the crystal's magnetic order, and no other was tried at the face.", "The surface stress is rough: in our test on one face of a metal, it went from 0.8 to 1.9 N/m with the mesh and the thickness.", "The cut breaks 22.5 V–Si (2.49 Å), 11.3 Si–Si (2.46 Å) and 11.3 V–V (3.09 Å) bonds per nm², for the two new faces together.", "The slab is bare and stoichiometric. A learned potential (PET-OMat) chose its cut and starting positions, from which r²SCAN relaxed it. A reconstruction may have been missed, and no other thickness was tried."], "caution": "The crystal's structure or ground state is in some doubt; see the notes after the results.", "values": {"surface_energy_J_per_m2": 2.08, "work_function_eV": 4.04, "tensile_surface_stress_averaged_over_directions_N_per_m": 3.4, "outer_atoms_move_out_from_slab_middle_A": {"V": -0.03, "Si": 0.05}}, "measured": ["The measured work function is 4.63 eV, on a bulk sample (quoted by Drummond, 1999).", "A measured value depends on the face, and on how clean and flat the surface was.", "Measured on VSi2 (P6222): work function 3.2 eV (298 K)."], "structure": {"cell": {"a": 4.53, "c": 6.325}, "sites": [["V", "3c", 0.5, 0, 0], ["Si", "6i", 0.1626, 0.3252, 0]], "relaxed_in": "r²SCAN", "starting_structure": "a calculated one from the Materials Project", "slab": {"atoms": 18, "thickness_A": 12.7, "surface_cell": {"a": 4.53, "b": 4.53, "gamma": 120.0}}}, "ground_state": {"method": "r²SCAN", "program": "dft", "energy_above_hull_meV_per_atom": 0, "magnetic_order": "ferromagnetic", "kind_of_order_is_decided_in_this_method": false}, "notes_on_the_results": {"notes": ["The remaining notes are on the crystal's structure and ground state.", "The magnetic order is undecided, since the lowest states are too close to rank with confidence. DFT often gives a metal weak moments that the real one lacks, so this one's may not be real."]}, "run_times": {"this_property": ["The learned potential PET-OMat, first guess at the structure, which DFT may not use (9 atoms): 6 s on 4 vCPUs (AMD EPYC).", "The learned potential PET-OMat, screening and relaxations of candidate slabs, 4 runs (at most 96 atoms): from 25 s (1 face) to 1.8 min (14 faces) on 16 vCPUs, summing to 4.0 min.", "r²SCAN relaxation in a fixed cell, 6 runs (spin-polarised, cell with vacuum): from 2.1 min (18 atoms, 64 k-points, 4 steps) to 25 min (36 atoms, 40 k-points, 7 steps) on 16 vCPUs, summing to 84 min.", "r²SCAN single point, 13 runs: from 42 s (9 atoms, 1,584 k-points, spin-polarised) to 16 min (54 atoms, 60 k-points, spin-polarised, cell with vacuum) on 16 vCPUs, summing to 72 min.", "r²SCAN single point (9 atoms, 1,680 k-points): 98 s on 4 vCPUs (AMD EPYC).", "Together these used 43 vCPU-hours.", "These runs were for 5 cuts of its faces together."]}}